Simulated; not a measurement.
{"property": "how strain changes a hop's barrier", "host": "zinc-blende BAs", "formula": "BAs", "defect": "an interstitial Zr", "symbol": "Zr_i", "method": "Plane-wave PAW DFT, in a supercell of 256 sites with one k-point away from Γ, Gaussian smearing of 0.01 eV and no symmetry, at 0 K and without vibrations, dispersion or spin–orbit coupling. The starts are the lowest form and the highest saddle of the lowest path for long-range travel that a search with elastic bands had found in r²SCAN, without strain and with an older build. r²SCAN relaxed the atoms to 0.005 eV/Å without strain, and to 0.01 at each strain of the series. The saddle, to twice those forces, came from a minimum-mode search that tested its curvature and order once but not its ends, and was mostly followed by relaxations across that mode and our own Newton steps along it. HSE06, PBEsol and DD-r²SCAN each moved the atoms again, without strain. Each method has its own lattice and elastic constants, and its cutoff's middle is 450 eV in r²SCAN, 390 eV in HSE06, 390 eV in PBEsol and 450 eV in DD-r²SCAN. DD-r²SCAN is a dielectric-dependent global hybrid on r²SCAN, whose 10.7% of exact exchange is the inverse of r²SCAN's optical permittivity. Each relaxed cell was searched for lower electronic states. A strained one starts from the unstrained structure and magnetic order, so another form may come lower under strain. Dipoles come from the stress less the perfect supercell's, averaged over the defect's own symmetry.", "known_error": "This kind missed its check against measurements. The main methods missed five measured migration volumes, all small, by 93% of their mean size on average. Only one was in a host with a gap, germanium, where r²SCAN has the right sign but over twice the size. No saddle's anisotropy was checked. A migration volume can depend on the supercell's size, mostly in oxides and Ge. In r²SCAN a larger supercell changed 13 of 77 migration volumes by over 10% and 0.5 Å³, with a median of 19% among those. Ten of them were among the 32 in oxides, and two among the five in Ge.", "definitions": "Strain and stress are positive in tension. The conventional cell's a lies along x and its b in the plane of x and y, and tensors are listed as xx, yy, zz, yz, xz and xy. The elastic dipole is minus the formation energy's slope in the strain, with the atoms' chemical potentials fixed. The relaxation volume is that energy's slope in the pressure, where 1 Å³ is 6.24 meV/GPa. It's the crystal's change of volume at a fixed number of sites. An atom's listed neighbours are only its nearest, and may leave out bonds that are over about a tenth longer. The barrier is the saddle's energy over the lowest form's, which needn't lie beside it, and leaves out the defect's formation. The migration dipole is the saddle's less the mean over the lowest form's orientations, and a positive migration volume means that pressure raises the barrier. Under biaxial strain the crystal is a film on the named plane with a free face, and under uniaxial stress a bar along the named direction with free sides, both by linear elasticity. Slopes are for the printed orientation under each equivalent plane or direction. The series takes at each sign the one that lowers the energy most, as if the defect could turn, and does so for the form and the saddle separately, so it gives the easiest copy of this hop, which needn't be enough for long-range travel. The barrier's slopes hold only while a strain splits the lowest form's orientations by less than kT.", "notes": ["This charge needn't be the stable one at a given Fermi level.", "In r²SCAN the program doubted the state or energy of the saddle (replaced_spins).", "PBEsol has no value for the saddle, since an atom moved 0.62 Å from r²SCAN's structure.", "At a uniaxial strain of -1% in r²SCAN, the saddle may have changed its form, as an atom moved 0.45 Å and its energy is 32 meV higher than the stresses account for.", "At a uniaxial strain of +1% in r²SCAN, the saddle may have changed its form, as an atom moved 0.53 Å and its energy is 50 meV higher than the stresses account for."], "host_crystal": {"space_group": "F-43m", "a_b_c_Å": {"r²SCAN": [4.785, 4.785, 4.785], "HSE06": [4.771, 4.771, 4.771], "PBEsol": [4.768, 4.768, 4.768], "DD-r²SCAN": [4.773, 4.773, 4.773]}, "volume_per_atom_Å3": {"r²SCAN": 13.69, "HSE06": 13.58, "PBEsol": 13.55, "DD-r²SCAN": 13.6}, "bulk_modulus_GPa": {"r²SCAN": 140, "HSE06": 146, "PBEsol": 140, "DD-r²SCAN": 145}, "elastic_constants_in_r²SCAN_GPa": {"C11": 289, "C12": 66, "C44": 157}, "band_gap_eV": {"r²SCAN": 1.38, "HSE06": 1.82, "PBEsol": 1.08, "DD-r²SCAN": 1.87}, "gap_under_pressure_meV_per_GPa": {"r²SCAN": -7.0, "HSE06": -6.7, "PBEsol": -7.1, "DD-r²SCAN": -6.5}}, "lowest_form": {"charge": 0, "net_spin_μB": 0, "structure_in_r²SCAN": {"point_group_within_0.04_Å": "3m", "in_words": "One Zr lies between the sites, with 3 B at 2.23 Å, 1 B at 2.38 Å and 6 As at 2.56 to 2.68 Å. The host's other largest moves are B by 0.36 Å, B by 0.31 Å, B by 0.31 Å and B by 0.31 Å.", "nearest_atoms_Å": ["Zr 0.00 0.00 0.00", "B 0.99 1.41 1.41", "B -1.41 1.41 -0.99", "B -1.41 -0.99 1.41", "B 1.37 -1.37 -1.37", "As 0.13 -0.13 -2.55", "As 0.13 -2.55 -0.13", "As 2.55 -0.13 -0.13", "As -0.12 0.12 2.67", "As -2.67 0.12 0.12", "As -0.12 2.67 0.12"]}, "Bader_charges_and_volumes_in_r²SCAN": "Zr +1.32 e and 12.3 Å³; the perfect host's As -0.21 e and 18.7 Å³; the perfect host's B +0.21 e and 8.7 Å³", "elastic_dipole_eV": {"r²SCAN": [26.1, 26.1, 26.1, 13.2, -13.2, -13.2], "HSE06": [26.0, 26.0, 26.0, 12.8, -12.8, -12.8], "PBEsol": [24.2, 24.2, 24.2, 10.8, -10.8, -10.8], "DD-r²SCAN": [26.7, 26.7, 26.7, 13.6, -13.6, -13.6]}, "relaxation_volume_Å3": {"r²SCAN": 29.8, "HSE06": 28.6, "PBEsol": 27.6, "DD-r²SCAN": 29.5}}, "saddle": {"charge": 0, "net_spin_μB": 0, "structure_in_r²SCAN": {"point_group_within_0.04_Å": "1", "in_words": "One Zr has 1 B at 2.24 Å and 4 As at 2.44 to 2.50 Å, and lies 0.28 Å from a site of B, which in the perfect crystal has 4 neighbours at a mean 2.07 Å. One B lies between the sites, with 1 B at 1.56 Å, 1 As at 1.91 Å and 1 Zr at 2.24 Å. One As has 3 B at 1.91 to 2.02 Å and 1 Zr at 2.49 Å, and lies 0.75 Å from a site of As, which in the perfect crystal has 4 neighbours at a mean 2.07 Å. The host's other largest moves are As by 0.65 Å, B by 0.37 Å, As by 0.35 Å and As by 0.33 Å.", "nearest_atoms_Å": ["B -0.85 0.47 0.54", "As -0.12 -1.26 0.18", "Zr 0.97 0.78 -0.72", "B -1.84 0.85 1.69", "B 0.92 -2.04 1.66", "B -1.66 -1.96 -0.92", "As 2.35 2.17 0.74", "As -0.63 1.99 -2.20", "As 2.12 -0.82 -2.27"]}, "Bader_charges_and_volumes_in_r²SCAN": "Zr +1.53 e and 14.2 Å³; B -0.44 e and 11.3 Å³; As -0.61 e and 19.1 Å³", "elastic_dipole_eV": {"r²SCAN": [31.4, 39.6, 29.1, 5.2, 0.4, -9.1], "HSE06": [32.2, 39.5, 29.3, 5.0, 0.6, -10.0], "DD-r²SCAN": [32.5, 40.5, 29.9, 5.1, 0.6, -10.1]}, "relaxation_volume_Å3": {"r²SCAN": 38.1, "HSE06": 37.0, "DD-r²SCAN": 37.9}}, "hop": {"largest_moves_between_its_ends": "Zr by (0.2, -1.2, 1.1) Å and As by (-0.8, -0.3, 0.7) Å", "barrier_eV": {"r²SCAN": 2.22, "HSE06": 2.32, "DD-r²SCAN": 2.24}, "migration_dipole_eV": {"r²SCAN": [5.3, 13.5, 3.0, 5.2, 0.4, -9.1], "HSE06": [6.2, 13.5, 3.2, 5.0, 0.6, -10.0], "DD-r²SCAN": [5.8, 13.8, 3.2, 5.1, 0.6, -10.1]}, "migration_volume_Å3": {"r²SCAN": 8.2, "HSE06": 8.4, "DD-r²SCAN": 8.4}, "slopes_of_the_barrier": {"meV_per_%_of_biaxial_strain": {"(0 0 1)": {"r²SCAN": -173, "HSE06": -181, "DD-r²SCAN": -182}, "(0 1 0)": {"r²SCAN": -21, "HSE06": -30, "DD-r²SCAN": -26}, "(1 0 0)": {"r²SCAN": -140, "HSE06": -138, "DD-r²SCAN": -143}}, "meV_per_%_of_strain_under_uniaxial_stress": {"[1 1 0]": {"r²SCAN": 7, "HSE06": 13, "DD-r²SCAN": 13}, "[1 -1 0]": {"r²SCAN": -177, "HSE06": -191, "DD-r²SCAN": -192}, "[1 0 -1]": {"r²SCAN": -6, "HSE06": -9, "DD-r²SCAN": -7}, "[0 1 1]": {"r²SCAN": -122, "HSE06": -119, "DD-r²SCAN": -122}, "[0 1 -1]": {"r²SCAN": -16, "HSE06": -17, "DD-r²SCAN": -18}, "[1 0 1]": {"r²SCAN": -14, "HSE06": -21, "DD-r²SCAN": -19}}}, "classical_rates_with_an_assumed_prefactor_of_1e13_per_s": {"at_400_°C": {"log10_of_hops_per_s": {"r²SCAN": -3.6, "HSE06": -4.4, "DD-r²SCAN": -3.8}, "factor_at_1_GPa_of_pressure": {"r²SCAN": 0.41, "HSE06": 0.4, "DD-r²SCAN": 0.4}, "range_of_the_methods_in_decades": 0.8}}}, "agreement_of_the_methods": "Each of the defect's volumes and slopes has 3 to 4 methods. Of the 12 that aren't close to zero, they agree on every sign, and their range is a median 7% of the largest size.", "series_in_r²SCAN": {"hydrostatic_pressure": {"volume_change_%": [-1.5, 0.0, 1.5], "pressure_GPa": [2.18, 0.0, -2.04], "lowest_form": {"change_in_formation_energy_meV": [398, 0, -386], "mean_distance_from_Zr_to_its_4_nearest_B_Å": [2.251, 2.264, 2.276]}, "saddle": {"change_in_formation_energy_meV": [505, 0, -496], "mean_distance_from_Zr_to_its_1_nearest_B_Å": [2.229, 2.237, 2.242]}, "barrier_eV": [2.323, 2.217, 2.108]}, "biaxial_strain_on_(0 0 1)_unless_another_is_named": {"strain_%": [-2.0, -1.0, 0.0, 1.0, 2.0], "stress_GPa": [-7.02, -3.38, 0.0, 3.12, 6.01], "volume_change_per_unit_strain": 1.54, "lowest_form": {"change_in_formation_energy_meV": [826, 408, 0, -398, -786], "mean_distance_from_Zr_to_its_4_nearest_B_Å": [2.238, 2.251, 2.264, 2.276, 2.289]}, "saddle": {"plane": ["(0 1 0)", "(0 1 0)", null, "(0 0 1)", "(0 0 1)"], "change_in_formation_energy_meV": [809, 415, 0, -586, -1186], "mean_distance_from_Zr_to_its_1_nearest_B_Å": [2.207, 2.225, 2.237, 2.236, 2.234]}, "barrier_eV": [2.2, 2.225, 2.217, 2.029, 1.817]}, "uniaxial_stress_along_[1 1 0]_unless_another_is_named": {"strain_%": [-1.0, 0.0, 1.0], "stress_GPa": [-3.29, 0.0, 3.1], "volume_change_per_unit_strain": 0.76, "lowest_form": {"direction": ["[1 1 0]", null, "[1 -1 0]"], "change_in_formation_energy_meV": [61, 0, -337], "mean_distance_from_Zr_to_its_4_nearest_B_Å": [2.264, 2.264, 2.276]}, "saddle": {"direction": ["[1 1 0]", null, "[1 -1 0]"], "change_in_formation_energy_meV": [236, 0, -291], "mean_distance_from_Zr_to_its_1_nearest_B_Å": [2.198, 2.237, 2.19]}, "barrier_eV": [2.392, 2.217, 2.264]}}, "run_times": ["r²SCAN relaxation and search for lower states of the perfect supercell, in the DFT code (256 atoms): 276 s on 16 vCPUs (AMD EPYC).", "r²SCAN relaxation and search for lower states, in the DFT code (257 atoms): 699 s on 16 vCPUs (AMD EPYC 9755).", "r²SCAN relaxations and searches for lower states under strain of the perfect supercell, in the DFT code, 5 runs (256 atoms): 374 to 2,230 s each on 16 vCPUs (AMD EPYC, Intel Xeon).", "r²SCAN relaxations and searches for lower states under strain, in the DFT code (257 atoms): 5,527 s on 16 vCPUs (AMD EPYC 9755).", "r²SCAN saddle search and search for lower states, in the DFT code (257 atoms): 5,557 s on 16 vCPUs (AMD EPYC 9755).", "r²SCAN saddle searches and searches for lower states under strain, in the DFT code (257 atoms): 13,235 s on 16 vCPUs (AMD EPYC).", "HSE06 relaxation and search for lower states of the perfect supercell, in the DFT code (256 atoms): 41 s on one H200.", "HSE06 relaxation and search for lower states, in the DFT code (257 atoms): 53 s on one H100.", "HSE06 saddle search and search for lower states, in the DFT code (257 atoms): 95 s on one H100.", "PBEsol relaxation and search for lower states of the perfect supercell, in the DFT code (256 atoms): 328 s on 16 vCPUs (AMD EPYC 9755).", "PBEsol relaxation and search for lower states, in the DFT code (257 atoms): 313 s on 16 vCPUs (AMD EPYC 9755).", "PBEsol saddle search and search for lower states, in the DFT code (257 atoms): 1,610 s on 16 vCPUs (Intel Xeon 6975P-C).", "DD-r²SCAN relaxation and search for lower states of the perfect supercell, in the DFT code (256 atoms): 54 s on one H200.", "DD-r²SCAN relaxation and search for lower states, in the DFT code (257 atoms): 70 s on one H100.", "DD-r²SCAN saddle search and search for lower states, in the DFT code (257 atoms): 228 s on one H100."]}